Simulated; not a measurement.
{"material": "amorphous SiO₂/largely crystalline HfO₂ with an oxide layer of 75% Ca and 25% Ra", "family": "dipole layers between amorphous silica and largely crystalline hafnia", "design": {"dopant": "Ca", "codopant": "Ra", "share": 25}, "added_cations_1e14_per_cm2": {"Ca": 5.44, "Ra": 1.81}, "method": "Learned potentials made this structure. NEP89 quenched the two films, and PET-MAD relaxed them, and then, with every mass set to 25 u, melted the middle of the stack at 5000 K, held it at 3200 K for 4.5 ps, cooled it to 1400 K in 9 ps and then to 100 K, and relaxed it. r²SCAN at 500 eV (PAW, Γ point, dipole correction) then relaxed it for up to 12 steps, towards 0.12 eV/Å. Atoms tagged 0 stayed where the potentials put them, and those tagged 2 moved as one body. The undoped stacks' and crystalline oxides' values were calculated beforehand in the DFT code, with the same PAW files. A threshold shift is the vacuum step of a blank, which is the same stack with a layer of HfO₂, less this stack's.", "check_against_measurements": "This method missed its check: for six elements, differences between mean shifts were 0.32 V off, where 0.25 was allowed and predicting no change gives 0.44. That supports a large change's direction, and not its size. The other quantities are unchecked. No measured shift was compared for Ca. No measured shift was compared for Ra.", "limits": "There is no silicon channel, gate metal or fixed charge, and the layer was put at the interface by hand. The potentials have no explicit long-range electrostatics. PET-MAD's energies favour large dipoles more than r²SCAN's do, so it probably exaggerates differences between layers. The slab's free faces can set its gap. The melt's height is fixed by an assumed volume for each oxide, which the added thickness mostly repeats.", "note": "This is one small glass. Its step scatters from glass to glass by 0.6 to 1.2 V, depending on the layer, so only the mean of many is a prediction. A state's shares are as the DFT code divides it among the atoms, and another division would give other shares.", "zero_of_the_shifts": "The blank only adds HfO₂ to HfO₂, which should shift nothing, yet its vacuum step lies 0.26 ± 0.05 V from that of the stack with no layer, for an unknown cause. So the zero of these shifts is unsure by about that much, and those from the blank were mostly more negative than the measured ones.", "threshold_shift_of_all_cells_V": {"mean": -1.107, "standard_error": 0.083, "cells": 127, "mean_from_the_stack_with_no_layer": -0.846}, "r2SCAN": {"vacuum_step_hafnia_less_silica_eV": -1.071, "slab_gap_eV": 3.823, "highest_filled_state_shares": {"O": 0.95, "Si": 0.0, "Hf": 0.04, "Ra": 0.01, "Ca": 0.0}, "lowest_empty_state_shares": {"O": 0.4, "Si": 0.0, "Hf": 0.6, "Ra": 0.0, "Ca": 0.0}, "threshold_shift_V": -0.219, "largest_force_left_eV_per_angstrom": 0.101, "dopants": {"Ca": {"effective_coordination_number": 4.74, "oxygen_bond_angstrom": 2.364, "share_of_its_oxygens_on_Si": 0.78, "share_of_its_oxygens_on_Hf": 0.43}, "Ra": {"effective_coordination_number": 7.2, "oxygen_bond_angstrom": 2.949, "share_of_its_oxygens_on_Si": 0.29, "share_of_its_oxygens_on_Hf": 0.88}}, "Si_O_Si_bridges": 40, "oxygens_on_one_Si": 16, "O_O_bonds": 0}, "structure_from_the_learned_potentials": {"cell_angstrom": [10.5, 10.5, 29.0], "elements": "O O O Si O Si Si Si Si O O O Si O O Si O O Si O Si O O Si O Si O Si O Si O O O O O Si O O Si O Si O O O O O O Si O O O O O O O Si O Si Si Si Si O Si O O O O O Si O O O O Hf O Hf Hf O O O O O O O O O Hf Hf O O O Hf O Hf O O O O Hf O Hf O O O Hf O Hf Hf O O O O Hf Hf Hf O Hf Hf O Hf O O O Hf Hf Hf O O O Hf O Hf O O O O O O O O Hf O O O O O Ra Ca Ra O Ca O O Ca O O Ca Ca Ca O", "tags": "1010011110010111110000110000100011111101010100100001000111101011010101002212212212222111212111222221221121112122122111121111221212211121211112221111111111111111", "positions_angstrom": [[3.128, 5.652, 9.8], [8.64, 5.703, 7.627], [1.923, 9.846, 9.485], [5.654, 4.928, 6.817], [6.681, 10.021, 8.926], [6.15, 1.059, 9.199], [0.308, 6.525, 14.842], [1.668, 9.038, 10.9], [1.785, 4.873, 9.315], [6.353, 4.644, 8.264], [8.553, 8.902, 7.509], [0.907, 4.212, 10.488], [1.719, 0.686, 8.608], [8.19, 0.066, 12.009], [5.951, 3.477, 11.794], [8.643, 0.935, 10.657], [4.973, 1.392, 10.257], [9.738, 1.995, 11.042], [2.967, 1.622, 6.039], [2.766, 3.223, 5.728], [8.082, 9.222, 9.006], [2.188, 3.916, 8.097], [7.744, 7.844, 9.862], [0.754, 2.603, 11.049], [8.873, 7.211, 5.48], [7.969, 4.474, 8.474], [9.904, 9.843, 5.468], [2.728, 4.519, 6.681], [6.173, 6.191, 11.285], [0.227, 0.651, 6.009], [0.451, 7.987, 6.849], [4.494, 1.259, 5.545], [3.701, 2.249, 12.479], [9.156, 10.202, 9.716], [8.436, 4.611, 9.96], [3.492, 7.218, 9.438], [1.486, 1.793, 9.827], [9.66, 7.313, 13.914], [8.563, 2.838, 6.086], [1.056, 2.708, 12.597], [8.208, 5.837, 6.056], [7.437, 1.713, 9.948], [2.876, 1.287, 7.633], [5.771, 0.827, 12.64], [8.455, 3.114, 7.7], [5.592, 3.574, 5.952], [0.274, 8.207, 10.948], [9.53, 8.482, 6.295], [0.432, 0.506, 7.624], [6.58, 5.996, 6.009], [1.726, 0.815, 5.347], [1.776, 9.765, 12.342], [4.114, 5.325, 6.943], [0.811, 6.047, 8.636], [7.326, 1.817, 5.67], [6.233, 7.601, 10.556], [2.218, 2.615, 15.332], [2.597, 3.411, 16.687], [6.71, 10.016, 12.593], [1.43, 6.865, 7.384], [5.096, 2.082, 11.768], [1.761, 5.754, 6.232], [5.972, 5.001, 12.439], [7.294, 5.229, 13.356], [8.563, 4.352, 5.4], [2.944, 7.965, 10.797], [5.712, 1.647, 7.784], [5.074, 7.562, 9.399], [5.797, 2.002, 6.213], [6.074, 8.872, 11.574], [2.737, 7.598, 8.014], [9.898, 2.016, 5.705], [8.275, 3.022, 21.84], [9.749, 10.021, 23.224], [4.816, 0.856, 18.987], [9.751, 3.021, 23.225], [1.912, 8.271, 22.121], [0.017, 7.799, 19.076], [0.545, 4.769, 23.592], [3.025, 6.521, 21.837], [5.81, 6.82, 15.166], [5.746, 6.523, 21.643], [8.604, 1.272, 23.653], [3.353, 4.771, 23.651], [8.273, 6.524, 21.841], [4.551, 5.306, 13.152], [4.286, 2.81, 19.671], [8.74, 0.882, 18.37], [0.544, 8.272, 23.595], [0.545, 7.372, 16.245], [5.745, 10.021, 21.644], [6.212, 9.858, 19.298], [0.501, 4.962, 19.753], [9.408, 8.368, 17.371], [0.498, 3.02, 21.637], [5.793, 1.271, 23.6], [3.027, 3.021, 21.836], [8.604, 8.273, 23.653], [4.499, 3.02, 23.227], [10.433, 1.058, 19.37], [7.162, 1.272, 22.128], [3.352, 1.272, 23.65], [1.631, 6.148, 14.011], [8.828, 6.169, 18.071], [7.164, 4.772, 22.127], [4.022, 8.849, 14.597], [4.862, 6.603, 19.634], [5.716, 8.949, 15.629], [0.496, 10.02, 21.638], [5.441, 9.04, 17.614], [0.496, 6.522, 21.638], [8.605, 4.774, 23.652], [7.607, 4.441, 18.211], [7.16, 8.273, 22.13], [1.914, 4.77, 22.121], [7.944, 7.991, 16.051], [9.527, 6.276, 19.917], [0.523, 2.917, 19.386], [5.705, 5.867, 18.003], [4.496, 10.021, 23.228], [2.323, 1.923, 19.871], [5.97, 3.255, 18.512], [1.228, 3.552, 17.567], [7.944, 6.296, 14.947], [1.913, 1.272, 22.121], [9.749, 6.522, 23.224], [9.137, 3.098, 18.347], [5.794, 4.771, 23.597], [4.968, 0.428, 15.716], [4.497, 6.52, 23.227], [5.748, 3.02, 21.643], [5.215, 5.223, 16.167], [7.545, 1.52, 16.815], [7.719, 5.016, 20.111], [3.351, 8.271, 23.649], [8.063, 9.46, 18.495], [0.544, 1.272, 23.592], [7.326, 4.811, 16.196], [3.89, 4.776, 19.861], [7.371, 1.014, 19.915], [5.579, 1.898, 16.854], [3.024, 10.022, 21.837], [8.273, 10.022, 21.84], [5.792, 8.271, 23.602], [3.254, 7.589, 19.162], [3.151, 4.964, 16.485], [2.36, 10.119, 18.264], [2.706, 3.966, 13.515], [9.85, 2.706, 15.271], [5.214, 3.329, 15.559], [9.635, 6.275, 10.474], [10.048, 10.237, 17.024], [7.0, 9.393, 14.01], [3.44, 0.525, 13.967], [3.62, 2.588, 17.641], [6.441, 8.047, 20.092], [1.703, 6.18, 18.066], [3.422, 7.312, 13.22], [10.051, 9.198, 12.878], [9.817, 5.26, 15.242]]}, "structure_after_r2SCAN": {"cell_angstrom": [10.5, 10.5, 29.0], "elements": "O O O Si O Si Si Si Si O O O Si O O Si O O Si O Si O O Si O Si O Si O Si O O O O O Si O O Si O Si O O O O O O Si O O O O O O O Si O Si Si Si Si O Si O O O O O Si O O O O Hf O Hf Hf O O O O O O O O O Hf Hf O O O Hf O Hf O O O O Hf O Hf O O O Hf O Hf Hf O O O O Hf Hf Hf O Hf Hf O Hf O O O Hf Hf Hf O O O Hf O Hf O O O O O O O O Hf O O O O O Ra Ca Ra O Ca O O Ca O O Ca Ca Ca O", "tags": "1010011110010111110000110000100011111101010100100001000111101011010101002212212212222111212111222221221121112122122111121111221212211121211112221111111111111111", "positions_angstrom": [[3.123, 5.676, 9.821], [8.64, 5.703, 7.627], [1.886, 9.846, 9.485], [5.654, 4.928, 6.817], [6.681, 10.021, 8.926], [6.168, 1.04, 9.17], [0.626, 6.182, 14.297], [1.59, 9.036, 10.899], [1.776, 4.895, 9.306], [6.353, 4.644, 8.264], [8.553, 8.902, 7.509], [0.926, 4.21, 10.486], [1.719, 0.686, 8.608], [8.292, 0.083, 11.951], [5.94, 3.44, 11.516], [8.687, 0.952, 10.587], [4.955, 1.28, 10.188], [9.743, 2.061, 10.912], [2.967, 1.622, 6.039], [2.766, 3.223, 5.728], [8.082, 9.222, 9.006], [2.188, 3.916, 8.097], [7.712, 7.842, 9.857], [0.772, 2.6, 10.993], [8.873, 7.211, 5.48], [7.969, 4.474, 8.474], [9.904, 9.843, 5.468], [2.728, 4.519, 6.681], [5.895, 6.277, 11.311], [0.227, 0.651, 6.009], [0.451, 7.987, 6.849], [4.494, 1.259, 5.545], [3.716, 2.11, 12.315], [9.173, 10.221, 9.648], [8.408, 4.648, 9.966], [3.468, 7.245, 9.428], [1.527, 1.805, 9.798], [9.939, 6.808, 13.282], [8.563, 2.838, 6.086], [1.061, 2.644, 12.539], [8.208, 5.837, 6.056], [7.436, 1.707, 9.93], [2.876, 1.287, 7.633], [5.896, 0.867, 12.562], [8.455, 3.114, 7.7], [5.592, 3.574, 5.952], [0.219, 8.192, 10.935], [9.53, 8.482, 6.295], [0.432, 0.506, 7.624], [6.58, 5.996, 6.009], [1.726, 0.815, 5.347], [1.673, 9.793, 12.328], [4.114, 5.325, 6.943], [0.811, 6.047, 8.636], [7.326, 1.817, 5.67], [6.2, 7.649, 10.499], [2.482, 2.09, 15.007], [2.903, 2.991, 16.27], [6.808, 10.048, 12.492], [1.43, 6.865, 7.384], [5.126, 2.02, 11.644], [1.761, 5.754, 6.232], [6.16, 4.893, 12.232], [7.644, 5.144, 12.813], [8.563, 4.352, 5.4], [2.917, 8.001, 10.778], [5.712, 1.647, 7.784], [5.044, 7.616, 9.35], [5.797, 2.002, 6.213], [6.082, 8.926, 11.515], [2.737, 7.598, 8.014], [9.898, 2.016, 5.705], [8.706, 2.634, 21.298], [10.18, 9.633, 22.683], [5.214, 0.485, 18.556], [10.182, 2.633, 22.683], [2.342, 7.883, 21.58], [0.421, 7.409, 18.475], [0.976, 4.381, 23.051], [3.456, 6.133, 21.295], [6.299, 6.579, 14.85], [6.177, 6.135, 21.102], [9.035, 0.885, 23.112], [3.783, 4.383, 23.11], [8.704, 6.136, 21.299], [4.921, 4.986, 13.312], [4.649, 2.446, 19.222], [9.08, 0.559, 17.82], [0.975, 7.884, 23.054], [0.903, 7.133, 15.612], [6.176, 9.634, 21.102], [6.622, 9.477, 18.838], [0.717, 4.592, 19.194], [9.849, 8.121, 16.81], [0.929, 2.633, 21.095], [6.224, 0.883, 23.058], [3.458, 2.634, 21.295], [9.035, 7.886, 23.112], [4.93, 2.632, 22.685], [10.793, 0.675, 18.782], [7.593, 0.885, 21.587], [3.782, 0.884, 23.108], [1.941, 5.873, 13.44], [9.072, 5.852, 17.491], [7.594, 4.384, 21.585], [4.205, 8.465, 14.243], [5.275, 6.222, 19.053], [5.853, 8.612, 15.274], [0.926, 9.632, 21.096], [5.729, 8.561, 17.263], [0.927, 6.134, 21.096], [9.036, 4.386, 23.111], [7.906, 4.066, 17.663], [7.591, 7.885, 21.588], [2.345, 4.382, 21.58], [8.575, 7.744, 15.37], [9.829, 5.956, 19.325], [0.853, 2.531, 18.893], [5.958, 5.414, 17.395], [4.926, 9.633, 22.686], [2.665, 1.545, 19.381], [6.332, 2.853, 18.049], [1.579, 3.267, 17.151], [8.319, 5.944, 14.588], [2.344, 0.884, 21.579], [10.18, 6.134, 22.683], [9.446, 2.72, 17.803], [6.224, 4.383, 23.056], [4.954, 0.011, 15.542], [4.927, 6.132, 22.686], [6.179, 2.633, 21.101], [5.5, 4.795, 15.483], [7.802, 1.092, 16.289], [8.039, 4.656, 19.555], [3.782, 7.883, 23.108], [8.426, 9.12, 17.91], [0.975, 0.884, 23.051], [7.624, 4.345, 15.62], [4.276, 4.415, 19.392], [7.783, 0.642, 19.406], [5.87, 1.496, 16.444], [3.454, 9.634, 21.296], [8.704, 9.634, 21.299], [6.223, 7.883, 23.061], [3.624, 7.149, 18.654], [3.432, 4.512, 15.849], [2.845, 9.768, 17.794], [2.827, 3.747, 13.419], [10.049, 2.309, 14.83], [5.528, 2.862, 15.081], [9.645, 6.095, 10.984], [10.376, 9.985, 16.354], [7.162, 9.387, 13.876], [3.46, 0.296, 13.74], [3.966, 2.27, 17.235], [6.944, 7.644, 19.562], [2.042, 5.807, 17.555], [3.753, 6.984, 12.802], [10.04, 9.021, 13.038], [10.226, 4.916, 14.819]]}, "run_times": ["melt and quench of 2 cells with the learned potential PET-MAD, 64 runs (160 atoms): 3,443 to 6,582 s each on 4 vCPUs (AMD EPYC, Intel Xeon).", "r²SCAN relaxation, 127 runs (160 atoms): 231 to 2,718 s each on 16 vCPUs (AMD EPYC, Intel Xeon).", "HSE06 single point, 4 runs (160 atoms): 812 to 946 s each on 16 vCPUs (Intel Xeon)."]}